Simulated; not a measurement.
{"property": "segregation of a dopant, solute or vacancy to a planar fault", "host": "Cu", "host_structure": "fcc", "fault": "coherent twin boundary on (1 1 1)", "guest": "Al on a site of Cu", "series": ["Guests on sites of Cu at the coherent twin boundary on (1 1 1) in fcc Cu"], "definition": "A segregation energy is that of the cell with the guest at a site, less that with it at the reference, 8.3 Å from the fault's middle. A negative one means that the fault binds the guest.", "method": "r²SCAN, with plane waves and PAW, in a fixed periodic cell of 192 sites, in which the faults lie 17 Å apart and the guest 8.8 Å from its images. The learned potential PET-MAD, which knows no charge, relaxed 15 starts, with the guest or its neighbours pushed off each site. r²SCAN relaxed every atom, from each ideal site, keeping each start's symmetry. The plane waves faded out smoothly about a cutoff of 450 eV, with Gaussian smearing of 0.2 eV, and energies are taken to zero width. It was relaxed on 4×4×1 k-points, and its energy is on 7×7×2. The DFT code's search for lower electronic states ran on each final structure, on the coarser mesh, and included magnetic ones. PBEsol and RPBE repeated the main sites as single points on r²SCAN's structures, at 360 and 360 eV. The structures were scaled by 0.997 for PBEsol and 1.027 for RPBE, which brings the pure host to that functional's own volume. There is no spin–orbit coupling, and no vibration or temperature. Neighbours are listed out to 3.08 Å, or to 1.22 times the nearest one's distance if that is more.", "known_errors": "No segregation energy has been checked directly. The changes that they imply in an intrinsic fault's energy missed their check against four measured alloys of Cu and Ag, with 5 to 10% of solute: all fell, as measured, but the median error was 75% (8 mJ/m²), and the three of Cu fell too far. Wider or longer cells, or denser k-meshes, moved the energies of ten substitutional solutes in nonmagnetic elemental metals by 0.005 eV (5%) on average, and at most by 0.02. Larger cells weren't tried in compounds. A search with three times the starts and no symmetry changed one of 13 cases drawn at random, none of them an interstitial, by over 0.01 eV. That was Ni in TiN, by 0.06, which can leave its site in several directions. A metal's expansion is an estimate, corrected by the finer mesh's stress and a guessed stiffness, and can differ by 0.05 Å from its relaxed structure's.", "segregation_energy_on_the_site_nearest_the_fault's_middle_eV": {"r2SCAN": -0.043, "PBEsol": -0.043, "RPBE": -0.035}, "agreement": "The methods agree on the sign. They span 0.008, or 20% of their mean size.", "sites": [{"height_ang": 0.0, "segregation_energy_eV": {"r2SCAN": -0.043, "PBEsol": -0.043, "RPBE": -0.035}, "r2SCAN": {"without_the_guest": {"stacking": "hexagonal", "neighbours_ang": "12 Cu at 2.530", "bader_charge_e": 0.0}, "neighbours_ang": "6 Cu at 2.541, 6 Cu at 2.549", "move_off_the_site_ang": 0.0, "bader_charge_e": 1.74, "segregation_on_the_coarser_mesh_eV": -0.036}}, {"height_ang": -2.07, "segregation_energy_eV": {"r2SCAN": -0.023, "PBEsol": -0.025, "RPBE": -0.016}, "r2SCAN": {"without_the_guest": {"stacking": "cubic", "neighbours_ang": "9 Cu at 2.528, 3 Cu at 2.532", "bader_charge_e": 0.0}, "neighbours_ang": "6 Cu at 2.542, 6 Cu at 2.550", "move_off_the_site_ang": 0.01, "bader_charge_e": 1.75, "segregation_on_the_coarser_mesh_eV": -0.016}}, {"height_ang": -4.13, "segregation_energy_eV": {"r2SCAN": -0.003}, "r2SCAN": {"without_the_guest": {"stacking": "cubic", "neighbours_ang": "12 Cu at 2.528", "bader_charge_e": 0.0}, "neighbours_ang": "6 Cu at 2.541, 6 Cu at 2.548", "move_off_the_site_ang": 0.0, "bader_charge_e": 1.76, "segregation_on_the_coarser_mesh_eV": -0.003}}, {"height_ang": -6.2, "segregation_energy_eV": {"r2SCAN": -0.001}, "r2SCAN": {"without_the_guest": {"stacking": "cubic", "neighbours_ang": "12 Cu at 2.528", "bader_charge_e": 0.0}, "neighbours_ang": "6 Cu at 2.541, 6 Cu at 2.549", "move_off_the_site_ang": 0.0, "bader_charge_e": 1.75, "segregation_on_the_coarser_mesh_eV": -0.004}}, {"height_ang": -8.26, "role": "the reference", "stands_at_eV": 0.0, "r2SCAN": {"without_the_guest": {"stacking": "cubic", "neighbours_ang": "12 Cu at 2.528", "bader_charge_e": 0.0}, "neighbours_ang": "6 Cu at 2.541, 6 Cu at 2.549", "move_off_the_site_ang": 0.0, "bader_charge_e": 1.76}}], "change_in_the_fault's_energy_for_each_percent_of_those_sites_mJ_per_m2": {"about": "It's an estimate for dilute guests spread at random, with no segregation. One part sums the energies on the 5 atomic planes of Cu nearest the fault, and is uncertain by about 0.7, from the reference alone. The other is from the fault's own stress, as each per cent changes the lattice by +0.077%, taken as alike along all axes.", "r2SCAN": -2.6, "its_parts": {"from_the_sites": -2.7, "from_the_lattice": 0.1}}, "relaxation_volume_at_the_reference_from_the_cell's_pressure_r2SCAN_ang3": 2.6, "clean_fault_r2SCAN": {"energy_mJ_per_m2": 24.3, "expansion_along_the_normal_ang": 0.01, "volume_for_each_site_ang3": 11.43}, "perfect_crystal_r2SCAN": {"space_group": "Fm-3m (225)", "unstrained_cell_to_which_the_indices_refer": {"a_ang": 3.576, "b_ang": 3.576, "c_ang": 3.576, "alpha": 90.0, "beta": 90.0, "gamma": 90.0}, "bulk_modulus_at_fixed_shape_and_sites_GPa": 162}, "structures_r2SCAN": {"about": "The atoms are those nearest the guest, in Å from it, with z along the fault's normal.", "cell_ang": [[7.585, -4.379, 0.0], [0.0, 8.759, 0.0], [0.0, 0.0, 33.043]], "at_a_height_of_0.0_ang": ["Al 0.000 0.000 0.000", "Cu 1.271 2.201 0.000", "Cu 2.541 0.001 0.000", "Cu -1.270 -2.201 0.000", "Cu 1.270 -2.201 0.000", "Cu -2.541 0.001 0.000", "Cu -1.271 2.201 0.000", "Cu -1.272 0.734 -2.083", "Cu -1.272 0.734 2.083", "Cu 0.000 -1.469 -2.083", "Cu 0.000 -1.469 2.083", "Cu 1.272 0.734 -2.083", "Cu 1.272 0.734 2.083", "Cu -2.528 -1.460 -2.075", "Cu -2.528 -1.460 2.075", "Cu 2.528 -1.460 -2.075", "Cu 2.528 -1.460 2.075", "Cu 0.000 2.919 -2.075", "Cu 0.000 2.919 2.075", "Cu 3.791 2.189 0.000", "Cu 0.000 -4.377 0.000", "Cu -3.791 2.189 0.000", "Cu -2.534 2.922 -2.076", "Cu -2.534 2.922 2.076", "Cu 1.264 -3.656 -2.076", "Cu 1.264 -3.656 2.076", "Cu -1.263 -0.729 -4.145", "Cu -1.263 -0.729 4.145", "Cu 0.000 1.459 -4.145", "Cu 0.000 1.459 4.145"], "at_the_reference": ["Al 0.000 0.000 0.000", "Cu 1.271 2.201 0.000", "Cu 2.541 0.000 0.000", "Cu -1.271 -2.201 0.000", "Cu 1.271 -2.201 0.000", "Cu -2.541 0.000 0.000", "Cu -1.271 2.201 0.000", "Cu 1.272 0.734 -2.083", "Cu -1.272 -0.734 2.083", "Cu 1.272 -0.734 2.083", "Cu 0.000 -1.469 -2.083", "Cu 0.000 1.469 2.083", "Cu -1.272 0.734 -2.083", "Cu 2.527 1.459 2.073", "Cu -2.527 -1.459 -2.073", "Cu 0.000 -2.918 2.073", "Cu 2.527 -1.459 -2.073", "Cu -2.527 1.459 2.073", "Cu 0.000 2.918 -2.073", "Cu 3.793 2.190 0.000", "Cu 0.000 4.379 0.000", "Cu 3.793 -2.190 0.000", "Cu 2.534 -2.921 2.070", "Cu 1.263 -3.655 -2.070", "Cu -1.263 3.655 2.070", "Cu -2.534 2.921 -2.070", "Cu 1.263 0.729 4.144", "Cu -1.263 -0.729 -4.144", "Cu 0.000 -1.459 4.144", "Cu 1.263 -0.729 -4.144"]}, "run_times": ["r²SCAN relaxation of the perfect crystal, in the DFT code (1 atoms): 12 s on 8 vCPUs (AMD EPYC).", "r²SCAN relaxation of a fault, with single points of it and of the perfect crystal, in the DFT code, in which at least one calculation stopped for want of memory (16 atoms): 551 s on 16 vCPUs (AMD EPYC).", "a search of a guest's sites and forms on the learned potential PET-MAD (192 atoms): 83 s on 16 vCPUs (AMD EPYC).", "r²SCAN runs of the wide cell without a guest, in the DFT code, 2 runs (192 atoms): 82 to 359 s each on 16 vCPUs (AMD EPYC).", "r²SCAN relaxation and single point of a guest at one site, in the DFT code, 5 runs (192 atoms): 1,253 to 1,716 s each on 16 vCPUs (AMD EPYC).", "PBEsol search for the perfect crystal's volume, in the DFT code (1 atoms): 4 s on 8 vCPUs (AMD EPYC).", "PBEsol single points on r²SCAN's structures, in the DFT code, 3 runs (192 atoms): 518 to 783 s each on 16 vCPUs (AMD EPYC).", "RPBE search for the perfect crystal's volume, in the DFT code (1 atoms): 6 s on 8 vCPUs (AMD EPYC).", "RPBE single points on r²SCAN's structures, in the DFT code, 3 runs (192 atoms): 356 to 660 s each on 16 vCPUs (AMD EPYC)."]}